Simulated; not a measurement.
{"formula": "NdAlO3", "space_group": "Pm-3m", "property": "elastic stiffness", "method": {"name": "r²SCAN, from the stresses under strains of about 1% with the atoms relaxed, at 0 K", "program": "our DFT code", "known_error": "In our tests of r²SCAN on semiconductors and insulators without moments, the bulk modulus was typically 6% from the measured one (167 crystals), and the shear modulus 4%, mostly too high (57)."}, "notes": ["The constants are the independent ones, in Voigt's notation.", "The first three moduli are a polycrystal's, as Hill's means of Reuss's and Voigt's bounds, and they give the sound speeds and the Debye temperature. The hydrostatic bulk modulus is a single crystal's, in the limit of zero pressure. The minimum conductivity is Cahill's estimate of what vibrations alone would carry in the same solid fully disordered, at high temperature, and isn't the crystal's.", "An elastically stable crystal can still have unstable vibrations.", "With 4f held in the core, any softening from those electrons' order or their response to a strain is left out. In our tests on 19 such crystals of trivalent lanthanides, eight of them elements, the bulk modulus was typically 4% from the measured one.", "The remaining notes are on the crystal's structure and ground state.", "A real form can lie above another if it is made at high pressure or temperature. DFT can also misrank two forms, as r²SCAN puts rutile above anatase, and hcp Co above bcc.", "Nd is calculated as trivalent, with its 4f electrons held in the core, so their moment and levels are left out. Its PAW file is pslibrary's, regenerated with an added f projector that was set by agreement with VASP.", "The gap in r²SCAN is usually too narrow, but the 4f levels that are left out, above all Pr's and Tb's, can really lie inside a wide gap, and make the real one narrower still."], "structure": {"cell": {"a": 3.746}, "sites": [["Nd", "1a", 0, 0, 0], ["Al", "1b", 0.5, 0.5, 0.5], ["O", "3c", 0, 0.5, 0.5]], "relaxed_in": "r²SCAN", "starting_structure": "a calculated one from the Materials Project"}, "values": {"bulk_modulus_GPa": 219, "shear_modulus_GPa": 154, "young_modulus_GPa": 375, "poisson_ratio": 0.22, "elastically_stable": true, "elastic_constants_GPa": {"C11": 388, "C12": 135, "C44": 177}, "density_g_per_cm3": 6.93, "hydrostatic_bulk_modulus_GPa": 219, "bulk_modulus_bounds_GPa": [219, 219], "shear_modulus_bounds_GPa": [152, 156], "universal_anisotropy_index": 0.13, "bulk_over_shear_modulus": 1.42, "young_moduli_along_x_y_z_GPa": [318, 318, 318], "linear_compressibilities_along_x_y_z_per_TPa": [1.52, 1.52, 1.52], "longitudinal_sound_speed_km_per_s": 7.84, "transverse_sound_speed_km_per_s": 4.72, "mean_sound_speed_km_per_s": 5.22, "debye_temperature_K": 709, "minimum_lattice_thermal_conductivity_W_per_m_K": 2.0}, "measured": ["Measured on NdAlO3 (perovskite, R-3c): density 6.89 g/cm³ (from unit-cell volume)."], "ground_state": {"method": "r²SCAN", "program": "our DFT code", "energy_above_hull_meV_per_atom": 21, "magnetic_order_without_4f_moments": "none"}, "notes_on_the_results": {"notes": ["The remaining notes are on the crystal's structure and ground state.", "The crystal lies 21 meV per atom above another structure of this formula, one from the Materials Project in space group R-3c."]}, "run_times": {"this_property": ["Our DFT code, r²SCAN relaxation in a fixed cell for the elastic constants, 2 runs (5 atoms, 500 k-points, 1 step): 8 to 9 s each on 4 vCPUs (Intel Xeon)."]}}